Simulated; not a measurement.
{"property": "formation energy and charge levels of a defect in a 2D semiconductor or insulator", "host": "monolayer GaTe (GaSe type)", "formula": "GaTe", "defect": "an adatom of Ga", "symbol": "Ga_ad", "series": ["Adatoms on monolayer GaTe, with what is put in changing", "Monolayers with Ga as an adatom, with the host changing"], "method": "Plane-wave PAW DFT in our DFT code, on a free-standing monolayer that repeats only in its plane, with no symmetry and no vibrations. r²SCAN+rVV10 made 95 rough relaxations in a cell of 36 sites at one k-point, from different sites, remade bonds, random moves and net spins, and from the lowest neutral shapes among 120 relaxations in the learned potential PET-MAD and in another. r²SCAN+rVV10 relaxed the lowest few at each charge in the main cell of 144 sites at Γ, and HSE06, which has no dispersion here, relaxed the lowest few of those, and each charge's shape at the next. r²SCAN+rVV10 also tried HSE06's lowest. rev-vdW-DF2 relaxed only r²SCAN+rVV10's lowest, or failing that HSE06's. Each of these three functionals has its own lattice, which is held. Forces were brought under 0.025 eV/Å. The charges from −2 to +2 were tried. The screened hybrid is a single point on HSE06's structure. It is r²SCAN with a share of exact exchange that follows the sheet's calculated screening, from 11% at short range to 100% at long range. Spin–orbit coupling is only in the values that name it, which are single points with any moment along the normal. Each listed charge's lowest state in the main cell was tested by our DFT code's search for lower electronic states. A charged cell is corrected to a lone defect by our own form of the dielectric-slab correction (after Komsa and others, Phys. Rev. X 4, 031044), with r²SCAN+rVV10's static polarisabilities and the far atoms' potentials.", "lab_check_and_known_error": "This kind missed its lab check for levels, sites and ionisation energies, and passed it for the type of doping. The levels were measured by tunnelling in Mo and W dichalcogenides on substrates, while these sheets are free, and are themselves uncertain by 0.1 to 0.35 eV. With spin–orbit shifts added, HSE06's one-electron levels missed 21 measured depths by 0.30 eV on average (14% of the gap, against a mark of 10%), mostly by being shallower, and ordered 87% of clearly different pairs rightly. Its charge transition levels missed 12 by 0.29 eV (15%), the screened hybrid's by 0.27 (14%), and both ordered only 55% rightly. HSE06 had the measured type of doping in 24 of 26 cases, and the site, shape or spin in 10 of 14, some of them measured on thicker crystals, and two hosts' ionisation energies missed by 3% on average. Before doubtful measurements were set aside those were 25 of 29, 10 of 15 and, for three hosts, 6%. No formation energy was checked against a measurement. In r²SCAN+rVV10, and mostly in Mo and W dichalcogenides, a cell about twice as large moved formation energies and levels by 0.02 eV on average (under 1% of the mean energy or gap), though a shallow carrier's can move by 0.2. In that functional VASP repeated 49 formation energies to 0.02 eV on average (0.7% of their mean size), and 99 levels to under 0.01 eV (0.3% of the gap). In 59 cases from across this kind, a search with three times the starts found an HSE06 state that was over 0.1 eV lower (4% of a typical gap) at 10 of 195 charges, by up to 0.85 eV, though at none in a Mo or W dichalcogenide.", "definitions": "A defect counts as named while its guests stay near their sites and no other atom leaves its own by most of a bond. Other defects of the same atoms, such as swaps, weren't searched in full. Charge transition levels are thermodynamic, between the lowest shapes and spins found at each charge, and include the weakly screened energy of charging a sheet in vacuum. Of the band gaps, only the screened hybrid's and G₀W₀'s have that energy too, so a level just beyond another method's edge (a negative depth) can be inside a free sheet's gap. The screened hybrid's depths can be a few tenths of an eV too large, as its gap is mostly wider than G₀W₀'s and lacks spin–orbit coupling. A substrate or a dielectric would narrow the gap, and make donors and acceptors shallower. A carrier spreads over the cell if its mean weight on the outer half of the atoms is over 60% of that on all. A charge that is only such a carrier isn't counted, and a method that doesn't hold a charge has no value for its levels. A defect that is positive at mid-gap acts as a donor, and one that is negative as an acceptor, while a neutral one may still be a deep trap. There two charges are given where a level lies within 0.1 eV, and a neutral defect's spread carrier counts as given up. The screening length is 2π times the in-plane polarisability. One-electron levels are Kohn–Sham eigenvalues above that method's valence band, aligned by the far atoms with no charge correction. They're among the ten bands on either side of the last filled one, less those that spread over the cell. Without spin or spin–orbit coupling each holds two electrons. HSE06's solid reservoirs have r²SCAN+rVV10's cells, which are scaled to its own minimum unless they hold layers, chains or molecules. In a limit that is rich in one of the host's elements, the monolayer sets the other's, and no further compound is considered. A method in which the monolayer is unstable against its elements has no such limits. Heights count from the bent sheet, and nearest atoms are in Å from the defect's middle, with z along the normal. Moments are Hirshfeld's. A small v is a vacancy.", "notes": ["At the charge +2, r²SCAN+rVV10 didn't hold a further hole at the defect.", "At the charge -2, r²SCAN+rVV10 didn't hold a further electron at the defect."], "host_values": {"lattice_constants_Å": {"HSE06": [4.091], "r²SCAN+rVV10": [4.064], "rev-vdW-DF2": [4.107]}, "bonds_in_HSE06_Å": {"Ga–Ga": [2.45], "Ga–Te": [2.67]}, "band_gap_eV": {"HSE06": 2.17, "screened hybrid": 2.83, "r²SCAN+rVV10": 1.85, "rev-vdW-DF2": 1.45, "r²SCAN+rVV10 with spin–orbit coupling": 1.71, "G₀W₀ from r²SCAN, on HSE06's structure": 2.87}, "valence_band_from_the_vacuum_eV": {"HSE06": -5.73, "screened hybrid": -6.09, "r²SCAN+rVV10": -5.54, "rev-vdW-DF2": -5.5, "r²SCAN+rVV10 with spin–orbit coupling": -5.41}, "static_screening_length_in_r²SCAN+rVV10_Å": 44.5, "carriers_trapped_by_the_perfect_sheet": {"about": "In the same cells and methods, the sheet with no defect was searched for a pair of holes or of electrons that traps itself, from joined atoms and broken bonds, and in HSE06 for a single carrier, from a few distortions. A positive depth means that they are lower trapped than in the band, and a negative one that the state is metastable. No barrier to trapping was calculated, and none of this was checked against a measurement.", "states": [{"carriers": "a hole", "structure_in_HSE06": "No bond is made or broken. The largest moment is 0.07 μB, on Te.", "transition": "(+1/0)", "above_the_valence_band_eV": {"HSE06": -0.29, "screened hybrid": 0.07}}]}, "formation_energy_eV_per_formula_unit": {"HSE06": -0.93, "r²SCAN+rVV10": -0.72, "rev-vdW-DF2": -0.58}}, "formation_energy_when_neutral_eV": {"from solid Ga (Cmce)": {"HSE06": 1.81, "r²SCAN+rVV10": 1.96, "rev-vdW-DF2": 1.36}, "Ga-rich": {"HSE06": 1.81, "r²SCAN+rVV10": 1.96, "rev-vdW-DF2": 1.36}, "Te-rich": {"HSE06": 2.74, "r²SCAN+rVV10": 2.68, "rev-vdW-DF2": 1.94}}, "energy_released_as_the_free_neutral_atom_joins_the_sheet_eV": {"HSE06": 0.83, "r²SCAN+rVV10": 1.07, "rev-vdW-DF2": 1.3}, "charge_with_the_Fermi_level_at_mid_gap": {"HSE06": "+1", "screened hybrid": "+1", "r²SCAN+rVV10": "+1", "rev-vdW-DF2": "+1"}, "charges_stable_within_the_gap": {"HSE06": [1, 0], "screened hybrid": [1, 0, -1]}, "charge_transition_levels": [{"transition": "(+1/0)", "from_the_vacuum_eV": {"HSE06": -4.09, "screened hybrid": -4.12, "r²SCAN+rVV10": -4.19, "rev-vdW-DF2": -4.45, "r²SCAN+rVV10 with spin–orbit coupling": -4.18}, "above_the_valence_band_eV": {"HSE06": 1.63, "screened hybrid": 1.97, "r²SCAN+rVV10": 1.35, "rev-vdW-DF2": 1.05, "r²SCAN+rVV10 with spin–orbit coupling": 1.22}, "below_the_conduction_band_eV": {"HSE06": 0.54, "screened hybrid": 0.86, "r²SCAN+rVV10": 0.5, "rev-vdW-DF2": 0.41, "r²SCAN+rVV10 with spin–orbit coupling": 0.49}}, {"transition": "(0/-1)", "caution": "Some of these results are doubtful; see the notes after them.", "from_the_vacuum_eV": {"HSE06": -3.45, "screened hybrid": -3.42, "r²SCAN+rVV10": -3.55, "r²SCAN+rVV10 with spin–orbit coupling": -3.54}, "above_the_valence_band_eV": {"HSE06": 2.28, "screened hybrid": 2.67, "r²SCAN+rVV10": 1.99, "r²SCAN+rVV10 with spin–orbit coupling": 1.86}, "below_the_conduction_band_eV": {"HSE06": -0.11, "screened hybrid": 0.16, "r²SCAN+rVV10": -0.14, "r²SCAN+rVV10 with spin–orbit coupling": -0.15}, "notes_on_the_results": {"caution": ["The defect overlaps its images, so this value depends on the cell's size. In r²SCAN+rVV10 it moves by +0.21 eV from Γ to the zone's boundary."]}}], "agreement_of_the_methods": "HSE06, r²SCAN+rVV10 and rev-vdW-DF2 agree on the sign of the formation energy from the elements, and span 0.60 eV, or 31% of the largest. HSE06, screened hybrid, r²SCAN+rVV10 and rev-vdW-DF2 agree on its charge at mid-gap. From the vacuum, the 4 functionals' (+1/0) levels span 0.36 eV, or 17% of HSE06's gap. From the vacuum, the 3 functionals' (0/-1) levels span 0.13 eV, or 6% of HSE06's gap.", "states": [{"charge": 1, "method": "HSE06", "net_spin_μB": 0, "structure": "One Ga lies 2.02 Å beyond the sheet's outer plane of atoms, in line with a site of Ga along the normal, with 3 Te at 3.13 Å.", "Bader_charges_e": ["Ga +0.58"], "one_electron_levels_in_the_gap_eV": {"HSE06": [], "r²SCAN+rVV10 with spin–orbit coupling": []}, "charge_correction_eV": 0.72, "nearest_atoms": ["Ga 0.00 0.00 4.44", "Te 2.03 -1.17 2.36", "Te 0.00 2.35 2.36", "Te -2.03 -1.17 2.36", "Ga 0.00 0.00 1.04"], "next_states_found": [{"higher_by_eV": {"HSE06": 0.07}, "net_spin_μB": 0, "structure": "One Ga lies 2.00 Å beyond the sheet's outer plane of atoms, in a hollow, with 3 Te at 3.13 Å."}]}, {"charge": 0, "method": "HSE06", "net_spin_μB": 1, "structure": "One Ga lies 2.10 Å beyond the sheet's outer plane of atoms, in a hollow, with 3 Te at 3.13 Å.", "largest_moments_μB": ["Ga 0.25"], "Bader_charges_e": ["Ga +0.42"], "one_electron_levels_in_the_gap_eV": {"HSE06": ["1.79: up, filled, 59% on Ga, 41% on Te"], "r²SCAN+rVV10 with spin–orbit coupling": ["1.43: filled"]}, "nearest_atoms": ["Ga 0.00 0.00 4.56", "Te -0.01 -2.31 2.45", "Te 2.00 1.18 2.46", "Te -2.02 1.18 2.47", "Ga 2.06 -1.18 1.19", "Ga -2.09 -1.18 1.19", "Ga -0.02 2.41 1.19"], "next_states_found": [{"higher_by_eV": {"HSE06": 0.04}, "net_spin_μB": 1, "structure": "One Ga lies 2.08 Å beyond the sheet's outer plane of atoms, bridging two atoms, with 2 Te at 3.02 Å."}]}, {"charge": -1, "method": "HSE06", "net_spin_μB": 0, "structure": "One Ga lies 2.12 Å beyond the sheet's outer plane of atoms, in a hollow, with 3 Te at 3.10 Å.", "Bader_charges_e": ["Ga +0.36"], "one_electron_levels_in_the_gap_eV": {"HSE06": ["1.87: filled, 53% on Ga, 47% on Te"], "r²SCAN+rVV10 with spin–orbit coupling": ["1.49 (×2): filled"]}, "charge_correction_eV": 0.6, "nearest_atoms": ["Ga 0.00 0.00 4.60", "Te 1.98 1.15 2.50", "Te -0.01 -2.28 2.50", "Te -1.99 1.15 2.51", "Ga 2.06 -1.19 1.20", "Ga -2.07 -1.19 1.21", "Ga -0.01 2.39 1.21"], "next_states_found": [{"higher_by_eV": {"HSE06": 0.05}, "net_spin_μB": 0, "structure": "One Ga lies 2.06 Å beyond the sheet's outer plane of atoms, bridging two atoms, with 2 Te at 2.97 Å."}, {"higher_by_eV": {"HSE06": 0.09}, "net_spin_μB": 2, "structure": "One Ga lies 2.02 Å beyond the sheet's outer plane of atoms, in line with a site of Ga along the normal, with 3 Te at 3.08 Å."}]}], "lowest_neutral_shapes_of_the_search": [{"method": "r²SCAN+rVV10, roughly, in the small cell", "above_the_lowest_eV": 0.0, "net_spin_μB": 1, "structure": "One Ga lies 1.99 Å beyond the sheet's outer plane of atoms, bridging two atoms, with 2 Te at 3.00 Å."}, {"method": "r²SCAN+rVV10, roughly, in the small cell", "above_the_lowest_eV": 0.1, "net_spin_μB": 1, "structure": "One Ga lies 2.03 Å beyond the sheet's outer plane of atoms, in a hollow, with 3 Te at 3.05 and 3.12 (×2) Å."}], "run_times": ["r²SCAN+rVV10 single point in our DFT code (36 atoms): 15 s on 4 vCPUs (AMD EPYC).", "r²SCAN+rVV10 rough relaxations of the search, up to eight in turn, in our DFT code, 16 runs (37 atoms): 33 to 11,345 s each on 4 vCPUs (AMD EPYC, Intel Xeon).", "relaxations with a learned potential, and not DFT (37 atoms): 8 s on one shared H100.", "relaxations with the learned potential PET-MAD, and not DFT (37 atoms): 88 s on 16 vCPUs (AMD EPYC).", "r²SCAN+rVV10 single point in our DFT code, 5 runs (144 to 145 atoms): 73 to 150 s each on 16 vCPUs (AMD EPYC).", "r²SCAN+rVV10 relaxation in our DFT code, 8 runs (145 atoms): 90 to 2,799 s each on 16 vCPUs (AMD EPYC, Intel Xeon).", "r²SCAN+rVV10 relaxation in our DFT code, in which at least one calculation stopped for want of memory, 2 runs (145 atoms): 272 to 385 s each on 16 vCPUs (AMD EPYC, Intel Xeon).", "r²SCAN+rVV10 relaxation in our DFT code, 2 runs (145 atoms): 15 to 18 s each on one H200.", "HSE06 single point in our DFT code (144 atoms): 19 s on one H200.", "HSE06 relaxation in our DFT code, 10 runs (145 atoms): 13 to 29 s each on one H200.", "HSE06 search for a lower electronic state in our DFT code, 3 runs (145 atoms): 47 to 59 s each on one H200.", "HSE06 search for a lower electronic state in our DFT code, in which at least one calculation stopped for want of memory, 3 runs (145 atoms): 578 to 2,734 s each on 16 vCPUs (AMD EPYC, Intel Xeon).", "HSE06 search for a lower electronic state in our DFT code, 3 runs (145 atoms): 950 to 1,210 s each on 60 vCPUs (Intel Xeon).", "r²SCAN+rVV10 search for a lower electronic state in our DFT code, 6 runs (145 atoms): 212 to 1,101 s each on 16 vCPUs (AMD EPYC, Intel Xeon).", "screened hybrid single point in our DFT code (144 atoms): 62 s on one H200.", "screened hybrid single point with a search for a lower electronic state in our DFT code, 3 runs (145 atoms): 64 to 182 s each on one H200.", "rev-vdW-DF2 single point in our DFT code (144 atoms): 58 s on 16 vCPUs (AMD EPYC).", "rev-vdW-DF2 relaxation with a search for a lower electronic state in our DFT code, 3 runs (145 atoms): 107 to 251 s each on 16 vCPUs (AMD EPYC, Intel Xeon).", "r²SCAN+rVV10 spin–orbit single point in our DFT code (144 atoms): 23 s on one H200.", "r²SCAN+rVV10 spin–orbit single point with a search for a lower electronic state in our DFT code, 3 runs (145 atoms): 17 to 49 s each on one H200."]}